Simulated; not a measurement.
{"material": "amorphous AlGaO₃ on monolayer WS₂", "family": "amorphous insulators on monolayer channels", "design": {"channel": "WS2", "host": "Al", "guest": "Ga", "share": 0.5, "nitrogen": 0}, "what": "one periodic stack of amorphous AlGaO₃ and monolayer WS₂, with two interfaces", "formula": "Al27Ga27W12H8O85S24", "method": "A stack is periodic, with one perfect trigonal prismatic sheet of 12 formula units between the two faces of a film of the insulator. The film was melted and quenched alone by the learned potential PET-MAD, with every mass set to 25 u, and four hydrogens on each face, which extra anions balance (two H₂O in an oxide). Restraints kept it within 21 Å, the anions apart, and each hydrogen on an anion near its face. That potential, with D3's dispersion, laid the sheet on the film and set the stack's height. Then r²SCAN+rVV10 relaxed its atoms for up to about eight steps at Γ, and r²SCAN at one other k-point lined up the sheet and the film's middle by the potentials at their atoms. The insulator's edges are medians over 6 cells of the glass alone, which PET-MAD quenched and r²SCAN relaxed. They are from PBE0 with 1/ε∞ of exact exchange, in one snapshot of PET-MAD's zero-point and 300 K vibrations. The sheet is cut from the 2H crystal, as r²SCAN+rVV10 relaxes that. Its edges are the free sheet's in HSE06, each moved as spin–orbit coupling moves r²SCAN's. The code is our DFT code, but for the crystal, the spin–orbit shifts and the glass's ε∞, which are VASP's.", "check_against_measurements": {"summary": "This method failed its check, against 20 barriers for holes by photoemission on MoS₂ and WS₂ of one or more layers. A change of insulator was 1.31 eV off (root mean square), where 0.5 was allowed and predicting no change gives 1.28. The values were 1.0 eV off, and the worst, one each of TiO₂ and ZnO, 2.5 eV. Three changes of channel on silica were 0.95 eV off, against 0.57. Six conduction edges by internal photoemission were from 0.4 eV too low to 1.4 eV too high. These figures are from before hydrogen was tethered to the anions in the melt. The channel's gap, which the barrier for electrons subtracts, is unchecked, as are the density, the permittivity and the bonds.", "properties": {}}, "caveats": ["The barriers rest on the dipoles of the film's faces, which the potential and the assumed amount of hydrogen set, and the standard errors leave that out. The potential feels no long-range field, and nothing keeps a film unpolarised. So a stack's barriers are for the film's middle, between faces whose own can differ by 2 eV. An insulator that is grown on a sheet may meet it quite differently, and its screening of the sheet's gap isn't included.", "A stack has a gap if r²SCAN gives it over 0.3 eV at its one k-point. The others are averaged in, and the mean is unsound if they are the majority.", "By our own rule, a cell is partly crystallised if its cations' strongest Bragg peak is over half a perfect crystal's. Glassy ones have 0.15 to 0.4 of it, and some lie between.", "The hybrid's gaps of these glasses can miss those of real films by about 2 eV either way. Silica's is 9.9 eV against a measured 8.9 (Afanas'ev and Stesmans, 2000).", "The quick quench leaves defects in some films, such as molecules of water, or silicon with under four anions."], "against_photoemission": "This very pair wasn't compared. In the check's Al₂O₃ on monolayer WS₂, the barrier for holes is 0.32 eV above one group's measured value. This design may miss by another amount.", "this_stack": {"electron_barrier_ev": 0.66, "hole_barrier_ev": 3.078, "r2scan_gap_at_one_k_point_ev": 2.488}, "mean_of_all_stacks": {"electron_barrier_ev": 0.627, "hole_barrier_ev": 3.11, "percent_with_a_gap": 100.0}, "partly_crystallised": false, "strongest_bragg_peak_of_the_cations": 0.177, "closest_pair_across_without_hydrogen": {"atoms": "S–O", "angstrom": 2.97}, "hydrogens_on_no_anion": 0, "oxygens_with_two_or_more_hydrogens": 0, "quench_ps": 14.7, "structure_from_learned_potential": {"lattice_angstrom": [[10.97, 0.0, 0.0], [-5.485, 9.5, 0.0], [0.0, 0.0, 26.35]], "sites_fractional": [["W", 0.1632, 0.6533, 0.0535], ["S", 0.8318, 0.3204, 0.9965], ["S", 0.8317, 0.3212, 0.1137], ["W", 0.3302, 0.9873, 0.0537], ["S", 0.9961, 0.6536, 0.9946], ["S", 0.9984, 0.6551, 0.1135], ["W", 0.1641, 0.154, 0.0542], ["S", 0.8304, 0.8204, 0.9953], ["S", 0.831, 0.8211, 0.1134], ["W", 0.3308, 0.4873, 0.0542], ["S", 0.9974, 0.1536, 0.9951], ["S", 0.9976, 0.1537, 0.1138], ["W", 0.4976, 0.8206, 0.054], ["S", 0.1644, 0.4867, 0.9946], ["S", 0.1646, 0.4886, 0.1134], ["W", 0.4979, 0.321, 0.0547], ["S", 0.1638, 0.9874, 0.9947], ["S", 0.1647, 0.9874, 0.1133], ["W", 0.6638, 0.6538, 0.0547], ["S", 0.3318, 0.3207, 0.9952], ["S", 0.331, 0.3208, 0.1136], ["W", 0.8306, 0.9877, 0.0545], ["S", 0.4979, 0.654, 0.995], ["S", 0.4969, 0.6546, 0.1136], ["W", 0.6638, 0.1533, 0.055], ["S", 0.3311, 0.8211, 0.9944], ["S", 0.3296, 0.82, 0.112], ["W", 0.8313, 0.4882, 0.0547], ["S", 0.4982, 0.1546, 0.9955], ["S", 0.4963, 0.153, 0.1136], ["W", 0.9978, 0.8208, 0.0542], ["S", 0.6644, 0.4878, 0.9958], ["S", 0.6646, 0.4873, 0.1141], ["W", 0.999, 0.3206, 0.0546], ["S", 0.6641, 0.9882, 0.9951], ["S", 0.6629, 0.9868, 0.1138], ["O", 0.812, 0.1379, 0.4098], ["O", 0.0056, 0.8466, 0.2148], ["Al", 0.9009, 0.5768, 0.7074], ["O", 0.5958, 0.0075, 0.7281], ["Al", 0.2895, 0.2318, 0.4035], ["O", 0.1352, 0.7814, 0.8514], ["Al", 0.5073, 0.9524, 0.7861], ["Al", 0.3626, 0.8281, 0.4403], ["O", 0.5177, 0.9424, 0.4075], ["O", 0.2512, 0.9023, 0.4292], ["O", 0.1708, 0.4984, 0.3289], ["O", 0.5914, 0.7324, 0.7349], ["Al", 0.7061, 0.5315, 0.7966], ["O", 0.58, 0.6759, 0.5645], ["Ga", 0.1841, 0.0982, 0.5796], ["O", 0.1756, 0.3476, 0.7336], ["O", 0.3672, 0.3677, 0.5619], ["Ga", 0.2446, 0.9717, 0.3626], ["Ga", 0.8493, 0.8555, 0.4723], ["Ga", 0.628, 0.2295, 0.8439], ["O", 0.8868, 0.3329, 0.3052], ["O", 0.3575, 0.9307, 0.3255], ["O", 0.6555, 0.7649, 0.4689], ["O", 0.0365, 0.4356, 0.8328], ["Ga", 0.0369, 0.6077, 0.8238], ["O", 0.3938, 0.9001, 0.221], ["O", 0.7967, 0.7257, 0.3104], ["Ga", 0.6659, 0.8932, 0.6901], ["Ga", 0.4599, 0.3128, 0.6677], ["Al", 0.245, 0.6712, 0.5439], ["Al", 0.4291, 0.3814, 0.5012], ["O", 0.8697, 0.5526, 0.2765], ["O", 0.3672, 0.2455, 0.4599], ["O", 0.6973, 0.9972, 0.548], ["Ga", 0.2496, 0.5068, 0.4519], ["O", 0.9431, 0.0563, 0.4757], ["Ga", 0.579, 0.8153, 0.5244], ["O", 0.7337, 0.5932, 0.4045], ["O", 0.728, 0.1579, 0.8196], ["O", 0.0361, 0.6265, 0.7547], ["Al", 0.6083, 0.6038, 0.6933], ["Ga", 0.2373, 0.9091, 0.8041], ["O", 0.6416, 0.397, 0.3196], ["O", 0.9432, 0.5872, 0.3683], ["O", 0.547, 0.8592, 0.8281], ["O", 0.6392, 0.2734, 0.4192], ["O", 0.4257, 0.7591, 0.3057], ["Al", 0.1893, 0.0061, 0.6783], ["O", 0.8452, 0.5456, 0.8377], ["Al", 0.4281, 0.5292, 0.5905], ["O", 0.0788, 0.083, 0.6951], ["Ga", 0.7527, 0.4633, 0.608], ["Al", 0.528, 0.9395, 0.337], ["O", 0.978, 0.1272, 0.8029], ["Ga", 0.5543, 0.2392, 0.358], ["Al", 0.675, 0.3482, 0.4862], ["O", 0.2957, 0.9181, 0.675], ["O", 0.0689, 0.3621, 0.4308], ["O", 0.0375, 0.1399, 0.583], ["O", 0.9127, 0.328, 0.7345], ["O", 0.9971, 0.1732, 0.3488], ["Al", 0.8194, 0.2493, 0.672], ["Al", 0.8922, 0.0729, 0.5381], ["Al", 0.1139, 0.3465, 0.3655], ["O", 0.3657, 0.5384, 0.8073], ["O", 0.8159, 0.0721, 0.6736], ["O", 0.0366, 0.7147, 0.6724], ["O", 0.8498, 0.8937, 0.3958], ["O", 0.6827, 0.3338, 0.9009], ["O", 0.7303, 0.7709, 0.6585], ["O", 0.6604, 0.6479, 0.8281], ["O", 0.1781, 0.9871, 0.754], ["O", 0.4925, 0.1892, 0.7067], ["Al", 0.3343, 0.4098, 0.765], ["O", 0.1284, 0.067, 0.4125], ["Ga", 0.4971, 0.0247, 0.6725], ["Ga", 0.3687, 0.6769, 0.6526], ["O", 0.4433, 0.0707, 0.8142], ["Ga", 0.8102, 0.1522, 0.3375], ["O", 0.0884, 0.9345, 0.6206], ["Al", 0.0426, 0.7615, 0.6074], ["O", 0.3038, 0.1682, 0.6384], ["O", 0.3009, 0.6623, 0.4105], ["O", 0.2945, 0.2416, 0.7905], ["O", 0.5928, 0.3502, 0.8051], ["O", 0.398, 0.7906, 0.5038], ["Al", 0.7773, 0.5689, 0.3391], ["Al", 0.9482, 0.076, 0.409], ["O", 0.3156, 0.6048, 0.5869], ["O", 0.2027, 0.0277, 0.5224], ["O", 0.7112, 0.346, 0.5555], ["O", 0.6099, 0.1535, 0.4997], ["O", 0.6118, 0.4712, 0.4868], ["O", 0.1284, 0.7037, 0.2773], ["O", 0.6593, 0.1597, 0.6289], ["Al", 0.3098, 0.8086, 0.2749], ["O", 0.5069, 0.8592, 0.6477], ["O", 0.9787, 0.7918, 0.4634], ["O", 0.284, 0.3802, 0.3799], ["Ga", 0.9007, 0.6133, 0.434], ["O", 0.0049, 0.3212, 0.6484], ["O", 0.857, 0.8861, 0.5447], ["Ga", 0.3694, 0.6149, 0.3518], ["Ga", 0.5255, 0.702, 0.802], ["Al", 0.0877, 0.4205, 0.7038], ["O", 0.8589, 0.6527, 0.5909], ["O", 0.2099, 0.6055, 0.6917], ["Ga", 0.7468, 0.3559, 0.2715], ["O", 0.073, 0.8894, 0.3296], ["O", 0.4141, 0.5179, 0.4684], ["Al", 0.702, 0.1708, 0.5585], ["Al", 0.5896, 0.5971, 0.4375], ["O", 0.477, 0.428, 0.7266], ["Al", 0.7203, 0.8054, 0.3486], ["Al", 0.1916, 0.752, 0.713], ["O", 0.8322, 0.4289, 0.6648], ["O", 0.3635, 0.1673, 0.3585], ["Ga", 0.9075, 0.2426, 0.7963], ["Al", 0.9766, 0.3825, 0.4868], ["Ga", 0.1111, 0.1328, 0.7628], ["O", 0.7572, 0.586, 0.7336], ["Ga", 0.7627, 0.753, 0.5923], ["O", 0.6231, 0.1307, 0.3273], ["Ga", 0.023, 0.5354, 0.3141], ["O", 0.8685, 0.4572, 0.4717], ["O", 0.4437, 0.5609, 0.6566], ["O", 0.3208, 0.8294, 0.765], ["O", 0.1469, 0.7336, 0.5678], ["Al", 0.148, 0.9613, 0.4642], ["Ga", 0.9976, 0.1464, 0.6503], ["O", 0.5512, 0.6583, 0.3735], ["Ga", 0.9778, 0.7568, 0.2736], ["O", 0.8866, 0.2419, 0.5301], ["O", 0.6044, 0.4706, 0.6385], ["O", 0.6971, 0.9478, 0.3259], ["O", 0.1461, 0.5253, 0.504], ["Ga", 0.4373, 0.2122, 0.7702], ["Ga", 0.6495, 0.1122, 0.4372], ["O", 0.6617, 0.2623, 0.2155], ["H", 0.341, 0.9156, 0.1953], ["H", 0.9215, 0.8435, 0.2024], ["H", 0.5968, 0.1643, 0.223], ["H", 0.0037, 0.8989, 0.3499], ["H", 0.8028, 0.4831, 0.8677], ["H", 0.7303, 0.304, 0.9245], ["H", 0.1325, 0.4525, 0.8339], ["H", 0.738, 0.7267, 0.8447]]}, "structure_after_r2scan": {"lattice_angstrom": [[10.97, 0.0, 0.0], [-5.485, 9.5, 0.0], [0.0, 0.0, 26.35]], "sites_fractional": [["W", 0.1653, 0.6396, 0.051], ["S", 0.8343, 0.3069, 0.9938], ["S", 0.8338, 0.3071, 0.1115], ["W", 0.3324, 0.9733, 0.0511], ["S", 0.9982, 0.6396, 0.9918], ["S", 0.0003, 0.6411, 0.1113], ["W", 0.1665, 0.14, 0.0516], ["S", 0.8323, 0.807, 0.9923], ["S", 0.8334, 0.8077, 0.1111], ["W", 0.3332, 0.474, 0.0516], ["S", 0.9998, 0.1402, 0.9921], ["S", 0.0001, 0.1399, 0.1115], ["W", 0.4996, 0.807, 0.0514], ["S", 0.1664, 0.4729, 0.9919], ["S", 0.1668, 0.4745, 0.1112], ["W", 0.4999, 0.3072, 0.052], ["S", 0.1659, 0.9735, 0.9917], ["S", 0.1668, 0.9735, 0.111], ["W", 0.6658, 0.6405, 0.0522], ["S", 0.3336, 0.3071, 0.9922], ["S", 0.3327, 0.307, 0.1113], ["W", 0.8327, 0.9742, 0.0517], ["S", 0.5, 0.6404, 0.9921], ["S", 0.4989, 0.6408, 0.1114], ["W", 0.6656, 0.1396, 0.0523], ["S", 0.3327, 0.8065, 0.9914], ["S", 0.3316, 0.8056, 0.1101], ["W", 0.8328, 0.4744, 0.0523], ["S", 0.4996, 0.1404, 0.9923], ["S", 0.4982, 0.1391, 0.1113], ["W", 0.9999, 0.8071, 0.0516], ["S", 0.6662, 0.4752, 0.993], ["S", 0.666, 0.4738, 0.112], ["W", 0.001, 0.3068, 0.052], ["S", 0.6663, 0.9743, 0.9921], ["S", 0.6655, 0.973, 0.1115], ["O", 0.8126, 0.1419, 0.4103], ["O", 0.0081, 0.8548, 0.2163], ["Al", 0.8986, 0.5799, 0.7083], ["O", 0.5967, 0.0116, 0.7276], ["Al", 0.2909, 0.2365, 0.4037], ["O", 0.1351, 0.7795, 0.8509], ["Al", 0.5187, 0.9654, 0.7877], ["Al", 0.3641, 0.8338, 0.4413], ["O", 0.5189, 0.9465, 0.4082], ["O", 0.253, 0.9079, 0.4298], ["O", 0.1723, 0.5046, 0.3298], ["O", 0.5883, 0.7345, 0.7352], ["Al", 0.7022, 0.5334, 0.7975], ["O", 0.5818, 0.6804, 0.5655], ["Ga", 0.1823, 0.1, 0.5803], ["O", 0.1704, 0.3498, 0.7337], ["O", 0.3687, 0.372, 0.5624], ["Ga", 0.2463, 0.9764, 0.3629], ["Ga", 0.8503, 0.8608, 0.4731], ["Ga", 0.6203, 0.228, 0.8448], ["O", 0.8877, 0.3385, 0.3065], ["O", 0.3593, 0.9353, 0.3262], ["O", 0.6562, 0.77, 0.4699], ["O", 0.0214, 0.4274, 0.8339], ["Ga", 0.0329, 0.6057, 0.8241], ["O", 0.3986, 0.9093, 0.2223], ["O", 0.798, 0.7306, 0.3115], ["Ga", 0.6648, 0.8954, 0.6903], ["Ga", 0.4583, 0.3148, 0.6681], ["Al", 0.246, 0.6753, 0.5448], ["Al", 0.4303, 0.3858, 0.5016], ["O", 0.8716, 0.5581, 0.2775], ["O", 0.37, 0.2511, 0.4599], ["O", 0.6978, 0.0017, 0.5486], ["Ga", 0.2507, 0.5116, 0.4523], ["O", 0.9439, 0.0617, 0.4764], ["Ga", 0.5796, 0.8195, 0.5254], ["O", 0.7348, 0.5985, 0.4054], ["O", 0.712, 0.1497, 0.8166], ["O", 0.0344, 0.623, 0.7549], ["Al", 0.6063, 0.6059, 0.6941], ["Ga", 0.2397, 0.9092, 0.8043], ["O", 0.6439, 0.4021, 0.3207], ["O", 0.9449, 0.5924, 0.3691], ["O", 0.5446, 0.8612, 0.8293], ["O", 0.6415, 0.2784, 0.4199], ["O", 0.4274, 0.7643, 0.3062], ["Al", 0.1868, 0.0075, 0.6788], ["O", 0.8423, 0.5486, 0.8378], ["Al", 0.4302, 0.5331, 0.5914], ["O", 0.0774, 0.0853, 0.6958], ["Ga", 0.7514, 0.4663, 0.6087], ["Al", 0.5296, 0.944, 0.3377], ["O", 0.9707, 0.1251, 0.8027], ["Ga", 0.556, 0.2436, 0.3587], ["Al", 0.6759, 0.3528, 0.4868], ["O", 0.2935, 0.92, 0.6749], ["O", 0.0695, 0.3674, 0.4313], ["O", 0.0382, 0.1455, 0.5837], ["O", 0.9055, 0.3258, 0.735], ["O", 0.9981, 0.1781, 0.3497], ["Al", 0.8151, 0.2495, 0.6726], ["Al", 0.8928, 0.0779, 0.5388], ["Al", 0.1145, 0.3517, 0.3659], ["O", 0.3611, 0.5399, 0.8068], ["O", 0.8149, 0.0738, 0.6732], ["O", 0.0345, 0.7195, 0.6739], ["O", 0.8506, 0.8985, 0.3966], ["O", 0.6905, 0.3351, 0.9001], ["O", 0.7292, 0.7729, 0.6593], ["O", 0.6539, 0.6476, 0.8282], ["O", 0.1748, 0.9852, 0.7545], ["O", 0.49, 0.1904, 0.7072], ["Al", 0.3288, 0.4105, 0.7647], ["O", 0.1296, 0.0724, 0.4133], ["Ga", 0.494, 0.0254, 0.6729], ["Ga", 0.3674, 0.6791, 0.6531], ["O", 0.439, 0.0729, 0.8149], ["Ga", 0.8113, 0.157, 0.3379], ["O", 0.0853, 0.9365, 0.621], ["Al", 0.0416, 0.7639, 0.6086], ["O", 0.302, 0.1704, 0.639], ["O", 0.303, 0.6683, 0.4114], ["O", 0.2894, 0.2422, 0.7903], ["O", 0.5896, 0.3515, 0.8058], ["O", 0.3988, 0.7955, 0.5047], ["Al", 0.779, 0.574, 0.34], ["Al", 0.9487, 0.0808, 0.4097], ["O", 0.3174, 0.6079, 0.587], ["O", 0.2054, 0.0329, 0.5231], ["O", 0.7105, 0.3498, 0.5561], ["O", 0.6091, 0.157, 0.5003], ["O", 0.6129, 0.476, 0.4875], ["O", 0.1303, 0.71, 0.2781], ["O", 0.6573, 0.1624, 0.6291], ["Al", 0.3118, 0.8146, 0.275], ["O", 0.5056, 0.8613, 0.6478], ["O", 0.9804, 0.7977, 0.4641], ["O", 0.2844, 0.3847, 0.3806], ["Ga", 0.9016, 0.6186, 0.4347], ["O", 0.0007, 0.3241, 0.649], ["O", 0.8582, 0.8913, 0.5455], ["Ga", 0.3704, 0.6204, 0.3523], ["Ga", 0.5203, 0.7043, 0.8021], ["Al", 0.0827, 0.4233, 0.7046], ["O", 0.8587, 0.6557, 0.5913], ["O", 0.207, 0.6076, 0.6911], ["Ga", 0.7484, 0.3619, 0.272], ["O", 0.0738, 0.8939, 0.3309], ["O", 0.4151, 0.5228, 0.4692], ["Al", 0.7012, 0.1745, 0.559], ["Al", 0.5905, 0.6028, 0.4382], ["O", 0.4736, 0.4283, 0.7273], ["Al", 0.7215, 0.8103, 0.3494], ["Al", 0.1914, 0.7547, 0.7137], ["O", 0.8301, 0.4321, 0.6657], ["O", 0.3652, 0.1719, 0.3588], ["Ga", 0.8968, 0.2373, 0.7959], ["Al", 0.9774, 0.3876, 0.4873], ["Ga", 0.1058, 0.1285, 0.7638], ["O", 0.7543, 0.5884, 0.7344], ["Ga", 0.7647, 0.7583, 0.5932], ["O", 0.6242, 0.135, 0.3283], ["Ga", 0.0249, 0.5415, 0.3147], ["O", 0.8691, 0.4618, 0.4724], ["O", 0.4421, 0.563, 0.6575], ["O", 0.3239, 0.8336, 0.7644], ["O", 0.1491, 0.7374, 0.5702], ["Al", 0.1496, 0.967, 0.4647], ["Ga", 0.9984, 0.152, 0.6512], ["O", 0.5521, 0.6636, 0.3744], ["Ga", 0.9794, 0.7618, 0.2743], ["O", 0.8868, 0.2466, 0.5306], ["O", 0.6028, 0.4735, 0.6393], ["O", 0.6987, 0.9523, 0.3265], ["O", 0.1467, 0.5313, 0.5043], ["Ga", 0.4343, 0.2157, 0.7702], ["Ga", 0.6508, 0.1168, 0.438], ["O", 0.6665, 0.2703, 0.2156], ["H", 0.3499, 0.9254, 0.1953], ["H", 0.9301, 0.8673, 0.2072], ["H", 0.5992, 0.1721, 0.2217], ["H", 0.0046, 0.9024, 0.3516], ["H", 0.8011, 0.4832, 0.8672], ["H", 0.7416, 0.3055, 0.9222], ["H", 0.1152, 0.44, 0.8384], ["H", 0.72, 0.7125, 0.8525]]}, "definitions": "The barrier for holes is the channel's valence edge less the insulator's, and that for electrons is the insulator's conduction edge less the channel's. By our own rule, the glass's valence edge passes over one filled level for every 20 anions, which in oxides usually puts it 0.2 to 0.7 eV under the highest, and with nitrogen can put it further. Its conduction edge passes over up to as many empty levels that are spread over fewer than ten atoms.", "run_times": ["r²SCAN and HSE06 on the channel in our DFT code, 2 runs (3 to 12 atoms): 22 to 28 s each on 16 vCPUs (AMD EPYC, Intel Xeon).", "melt, quench and vibrations of the glass with PET-MAD, 6 runs (125 atoms): 2,563 to 3,198 s each on 4 vCPUs (AMD EPYC).", "r²SCAN relaxation of the glass in our DFT code, 6 runs (125 atoms): 83 to 258 s each on 16 vCPUs (AMD EPYC).", "levels of the glass in our DFT code, once with HSE06 and twice with dielectric-dependent PBE0, 6 runs (125 atoms): 264 to 330 s each on 16 vCPUs (AMD EPYC).", "melt and quench of the film with PET-MAD, 16 runs (147 atoms): 2,239 to 4,071 s each on 4 vCPUs (AMD EPYC).", "relaxation of the sheet on the film with PET-MAD and D3, 16 runs (183 atoms): 421 to 1,337 s each on 4 vCPUs (AMD EPYC).", "r²SCAN+rVV10 relaxation of the stack in our DFT code, 16 runs (183 atoms): 69 to 133 s each on 16 vCPUs (AMD EPYC, Intel Xeon)."]}